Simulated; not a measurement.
{"formula": "Sr2TiO(PO4)2", "space_group": "Cc", "property": "point defect", "of": {"defect": "Ho on Sr's site", "site": ["Sr", "4a", 0, 0.3758, 0.5]}, "method": {"name": "HSE06 supercell at one k-point, with the atoms held where r²SCAN left them after a search in PBEsol, and corrected for its size, with the 4f electrons of Ho held in the core, as many as Ho³⁺ has", "program": "VASP 6.6.1, with our DFT code for the band gap and the permittivities, and pydefect 0.10.1 for the correction", "known_error": "This sort of defect wasn't checked systematically, but donors' levels deeper than 0.1 eV were 0.3 eV from measured ones on average, and anion vacancies' 0.5 eV; any level at which the 4f shell of Ho gains or loses an electron is missing, and so is any charge that needs one."}, "notes": ["Charges from +1 to −1 were calculated, in a supercell of 84 atoms whose images lie 9.8 Å apart. There, at one mean-value k-point, away from Γ, VASP relaxed eleven defect structures with PBEsol, and then, with r²SCAN, the best at each charge that the defect held. A relaxation stops, often at its first step in the second functional, once it is predicted to gain under 4 meV more in the first or 8 meV in the second, and that gain is counted. One that runs out of steps may have up to 50 meV left. The size correction (after Kumagai and Oba) uses a static permittivity of 12 to 22 by axis. Of two sites it is on the one that is lowest at a charge of +1, by 0.74 eV in PBEsol. Its other charges were started only there, and on another site its levels may differ.", "Only the nearest neighbours are listed, so longer bonds may be left out.", "In such a compound of Ti, HSE06's gap may be too wide as well as too narrow, and the levels' depths err with it.", "The remaining notes are on the crystal's structure and ground state.", "In a wide-gap oxide of Ti, V, Nb, Ta, Mo or W, the gap in r²SCAN is typically 0 to 15% below the measured edge of absorption, by our tests."], "caution": "Some of these results are doubtful; see the notes after them.", "structure": {"cell": {"a": 7.376, "b": 15.866, "c": 6.767, "beta": 120.54}, "sites": [["Sr", "4a", -0.0018, 0.0444, -0.0021], ["Sr", "4a", 0, 0.3758, 0.5], ["Ti", "4a", 0.2342, 0.2474, 0.2357], ["P", "4a", -0.0007, 0.1626, 0.5003], ["P", "4a", -0.0006, 0.4236, 0.0001], ["O", "4a", 0.0017, 0.2075, 0.0037], ["O", "4a", 0.11, 0.1068, 0.7135], ["O", "4a", 0.1219, 0.3643, 0.214], ["O", "4a", 0.1563, 0.2224, 0.4769], ["O", "4a", 0.1628, 0.4769, 0.9858], ["O", "4a", 0.3371, 0.0233, 0.5168], ["O", "4a", 0.3433, 0.2771, 0.0221], ["O", "4a", 0.3774, 0.1349, 0.2853], ["O", "4a", 0.3889, 0.3935, 0.7876]], "relaxed_in": "r²SCAN", "starting_structure": "a calculated one from the Materials Project"}, "values": {"host_band_gap_eV": 4.54, "stable_charges": [1, 0], "further_charges_may_be_stable": true, "transition_levels": [{"charges": "+1/0", "above_valence_band_eV": 3.6, "below_conduction_band_eV": 0.93}]}, "ground_state": {"method": "r²SCAN", "program": "our DFT code", "energy_above_hull_meV_per_atom": 0, "magnetic_order": "none"}, "notes_on_the_results": {"notes": ["VASP then ran HSE06 on two of the defect's structures and on the perfect cell, with the atoms held. Those are the states that were stable in r²SCAN or might become so, and the hybrid hasn't tested any other charge. The valence-band top is the perfect cell's highest level, moved by r²SCAN's step from its k-point to the true top, and the gap of 4.5 eV is HSE06's by our DFT code.", "As the Fermi level rises through the gap, the defect's charge goes from +1 to 0. (+1/0) lies 3.60 eV above the valence-band top and 0.93 eV below the conduction-band bottom. No negative state was found to be stable in the gap (but no starting structure put a second electron into the first one's distortion).", "Counting from the valence-band top, the study from r²SCAN's energies, in the same gap, has (+1/0) at 3.45 eV. That study's energy at a charge of 0 isn't plain r²SCAN's, whose self-interaction tends to spread a carrier. The trapped electron's energy is taken from its orbital, as calculated in the same structure without that carrier.", "At a charge of +1, it has 8 O at 2.29 to 2.64 Å, where Sr had 8 O at 2.52 to 2.73 Å. At a charge of 0, with one unpaired electron and 92% of the atoms' spin on one Ti, it has 8 O at 2.28 to 2.73 Å, where Sr had 8 O at 2.52 to 2.73 Å.", "At a charge of 0, HSE06 leaves a force of 1.2 eV/Å, net of any in the perfect cell, on an atom, so that state might gain up to some tenths of an eV by relaxing. With self-interaction taken out, the study in r²SCAN traps an electron 1.09 eV from the conduction-band bottom, at a charge of 0. Methods can differ by half an eV or more on such a carrier, even on one structure.", "The 4f electrons of Ho are held in the core, so any band edge, level or trapping that they would bring is left out. At a charge of −1 the extra electrons spread widely from each of the search's usual starting structures that settled in PBEsol, whose conduction band lies too low. So four distorted starting structures were relaxed again at a k-point where that band lies 0.07 eV higher. None gave a settled structure with those electrons localised in the gap. A DX centre isn't ruled out."]}, "run_times": {"this_property": ["Our DFT code, r²SCAN single point (28 atoms, 36 k-points): 34 s on 4 vCPUs (Intel Xeon).", "Our DFT code, r²SCAN single point (28 atoms, 120 k-points): 10 s on 16 vCPUs (AMD EPYC).", "Our DFT code, HSE06 single point with band energies (28 atoms, 20 k-points, bands at 1 k-point): 56 s on 16 vCPUs (AMD EPYC).", "Our DFT code, r²SCAN single point with band energies (28 atoms, 60 k-points, bands at 4 k-points): 17 s on 16 vCPUs (Intel Xeon).", "Our DFT code, r²SCAN DFPT Γ-point phonons, permittivity and Born charges with their ground state (28 atoms, 36 k-points, further k-points of its own for the field's response): 4.5 min on 16 vCPUs (Intel Xeon).", "pydefect, finite-size charge corrections, 15 runs: 2 to 4 s each on 4 vCPUs, summing to 41 s.", "Its runs, timed or not, include those on the perfect crystal, and the semilocal search for the defect's structures."]}}